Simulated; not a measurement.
{"formula": "Tl3BS3", "space_group": "P2_1/m", "property": "point defect", "of": {"defect": "B vacancy"}, "method": {"name": "r²SCAN supercell at one k-point, searched from several starting structures in PBEsol, corrected for its size, and set against HSE06's band edges", "program": "VASP 6.6.1, with our DFT code for the band edges and the permittivity, and pydefect 0.10.1 for the correction"}, "notes": ["Charges from +3 to −3 were calculated, in a supercell of 56 atoms whose images lie 11.9 Å apart. There, at one mean-value k-point, away from Γ, VASP relaxed 37 defect structures with PBEsol, and then, with r²SCAN, the best at each charge that the defect held. A relaxation stops, often at its first step in the second functional, once it is predicted to gain under 4 meV more in the first or 8 meV in the second, and that gain is counted. One that runs out of steps may have up to 50 meV left. The size correction (after Kumagai and Oba) uses a static permittivity of 22 to 26 by axis.", "Only the nearest neighbours are listed, so longer bonds may be left out.", "The remaining notes are on the crystal's structure and ground state.", "The gap in r²SCAN is typically 20 to 30% too narrow, by our tests.", "With spin–orbit coupling a gap in r²SCAN is usually too narrow, so it needn't be nearer the real one than the gap without."], "caution": "Some of these results are doubtful; see the notes after them.", "values": {"host_band_gap_eV": 1.76, "stable_charges": [1, -1, -3], "transition_levels": [{"charges": "+1/-1", "above_valence_band_eV": 0.78, "below_conduction_band_eV": 0.98}, {"charges": "-1/-3", "above_valence_band_eV": 1.08, "below_conduction_band_eV": 0.67}], "formation_energy_with_fermi_level_at_valence_band_top_eV": {"+2": -0.11, "+1": -0.17, "0": 1.1, "-1": 1.39, "-3": 3.56}, "formation_energy_with_fermi_level_in_mid_gap_eV": 0.51, "growth_for_these_energies": {"favours_the_defect": "most", "chemical_potentials_from_elements_at_0_K_eV": {"B": -1.63}, "in_equilibrium_with": ["solid Tl₄S₃ from the Materials Project", "solid Tl₂S₅ from the Materials Project"]}, "opposite_growth": {"chemical_potentials_from_elements_at_0_K_eV": {"B": -0.28}, "in_equilibrium_with": ["solid Tl₂S from the Materials Project", "solid Tl₄B₉S₉ (structure by analogy)"], "adds_to_formation_energy_eV": 1.35}}, "structure": {"cell": {"a": 5.581, "b": 9.807, "c": 6.716, "beta": 97.71}, "sites": [["Tl", "2e", 0.1675, 0.25, 0.0168], ["Tl", "4f", 0.2772, 0.5517, 0.6728], ["B", "2e", 0.6102, 0.25, 0.7393], ["S", "2e", 0.3252, 0.25, 0.5713], ["S", "4f", 0.2497, 0.5881, 0.178]], "relaxed_in": "r²SCAN", "starting_structure": "a measured one from the Crystallography Open Database"}, "ground_state": {"method": "r²SCAN", "program": "our DFT code", "energy_above_hull_meV_per_atom": 0, "magnetic_order": "none"}, "notes_on_the_results": {"notes": ["Aligned by the mean electrostatic potential, HSE06's valence-band top lies 0.18 eV below r²SCAN's, and its conduction-band bottom 0.07 eV above r²SCAN's, whose gap is 1.52 eV with the supercell's settings. These values leave out spin–orbit coupling, which narrows the ground state's gap by 0.13 eV. Unless it is said below, a deep level stays put while those edges move, so its depth changes by that edge's shift.", "The level (+1/−1) takes more than one electron at once (negative U), and there the charge 0 lies 0.49 eV higher. The level (−1/−3) takes more than one electron at once (negative U), and there the charge −2 lies 0.41 eV higher with its hole self-trapped (and its self-interaction taken out).", "At a charge of −3, one Tl atom nearby moves 1.3 Å towards the site, and then has 3 S at 2.90 to 3.12 Å and 2 Tl at 3.43 Å, while one other Tl atom moves 0.6 Å towards the site. At a charge of −1, one S atom nearby moves 1.6 Å, and then has 1 S at 2.09 Å. At a charge of +1, one S atom nearby moves 1.3 Å towards the site, and then has 2 S at 2.06 Å.", "The following capture's numbers are only for information, and aren't settled, since one of its two states is never stable. At a charge of −2 the defect can capture an electron from the conduction-band bottom, which frees 1.08 eV. The atoms then move, by 11.0 amu^½ Å in mass-weighted distance, and give 0.64 eV to phonons, so the emission peaks at 0.44 eV. Of that relaxation, 0.19 eV is the correction for the cell's size, mostly for the ions' polarisation beyond it. The motion and its forces are only those within the cell. By the forces that set off that motion, the phonons' mean energy is 20 meV, and so the Huang–Rhys factor is 32. That makes the band 0.27 eV wide at half its height in the cold, and 0.44 eV at 300 K. The two states' parabolas cross 0.08 eV up, which is the classical barrier to capture without light. Any error in HSE06's gap passes into these energies. This capture is at the level (−2/−3), 0.68 eV above the valence-band top and 1.08 eV below the conduction-band bottom. That isn't among the levels above, since the state at a charge of −2 misses being stable by 0.41 eV where it comes nearest. In that state the hole traps itself. 31% of its orbital is on one Tl, with 46% in all on three S nearby. The Tl's 3 bonds to S, of 2.90 to 3.12 Å, shorten by between 0.26 and 0.40 Å. The Tl moves 0.58 Å relative to those neighbours.", "At a charge of +1 at least one starting structure didn't settle, or rearranged the whole cell, and is left out. At a charge of −1 or above, the vacancy's holes can bond the anions around it in many ways. So further starting structures brought those anions together, or moved one towards the empty site. The most promising new structures, if any, were also relaxed in r²SCAN, and count where it finds them clearly lower. A still lower one isn't ruled out.", "With the Fermi level at the valence-band top, the formation energy is 2.88 eV at a charge of −2. By these runs that charge is never stable.", "With the Fermi level less than 0.17 eV above the valence-band top, or less than 0.57 eV below the conduction-band bottom, its energy is below zero, so it would form until it had pushed the Fermi level back."], "on_the_method": {"known_error": "This sort of defect wasn't checked systematically, but donors' levels deeper than 0.1 eV were 0.4 eV from measured ones on average, and anion vacancies' 0.6 eV; formation energies were 0.5 eV off for Schottky and Frenkel pairs, nearly all in halides, and a like calculation of neutral oxygen vacancies was 0.8 eV off."}}, "run_times": {"this_property": ["Our DFT code, r²SCAN single point (14 atoms, 36 k-points): 4 s on 4 vCPUs (AMD EPYC).", "Our DFT code, r²SCAN single point (14 atoms, 120 k-points): 9 s on 16 vCPUs (Intel Xeon).", "Our DFT code, HSE06 single point with band energies (14 atoms, 32 k-points, bands at 6 k-points): 3.9 min on 16 vCPUs (Intel Xeon).", "Our DFT code, r²SCAN single point with band energies (14 atoms, 72 k-points, bands at 4 k-points): 10 s on 4 vCPUs (AMD EPYC).", "Our DFT code, r²SCAN DFPT Γ-point phonons, permittivity and Born charges with their ground state (14 atoms, 40 k-points, further k-points of its own for the field's response): 85 s on 16 vCPUs (AMD EPYC).", "Our DFT code, r²SCAN DFPT Γ-point phonons with their ground state (14 atoms, 168 k-points): 70 s on 16 vCPUs (AMD EPYC).", "pydefect, finite-size charge corrections, 46 runs: 2 to 4 s each on 4 vCPUs (AMD EPYC), summing to 1.8 min.", "Its runs, timed or not, include those on the perfect crystal, and any on an element, but not those behind its hull of competing phases."]}}